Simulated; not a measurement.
{"formula": "Ba2CuGe2Si", "space_group": "Fmmm", "property": "Bader charges", "method": {"name": "r²SCAN, with Bader's analysis of the density", "program": "our DFT code", "known_error": "In our tests on over 100 crystals, our DFT code's and VASP's mean charges of an element differed by 0.01 e in the median, and by about 0.3 e at most, in perchlorates, where our DFT code's match a calculation with all the electrons."}, "notes": ["A Bader charge is not an oxidation state: in a salt it's usually smaller, and in an alloy it also counts how the atoms share the space.", "Our own script averages the atoms' charges, and gives any maximum of the density on a bond between two like atoms of a non-metal or metalloid to those atoms.", "Electrons between the atoms, as in an electride, count as an atom's unless the density has a maximum there."], "structure": {"cell": {"a": 8.505, "b": 10.029, "c": 14.743}, "sites": [["Ba", "8f", 0.25, 0.25, 0.25], ["Ba", "8h", 0, 0.2442, 0], ["Cu", "8i", 0, 0, 0.3282], ["Ge", "16n", 0.2466, 0, 0.4142], ["Si", "8i", 0, 0, 0.1677]], "relaxed_in": "r²SCAN", "starting_structure": "a calculated one from the Open Quantum Materials Database"}, "values": {"mean_charges_e": {"Ba": 1.24, "Cu": -0.31, "Ge": -0.79, "Si": -0.59}, "mean_basin_volumes_Å3": {"Ba": 28.0, "Cu": 20.3, "Ge": 27.5, "Si": 25.8}}, "ground_state": {"method": "r²SCAN", "program": "our DFT code", "energy_above_hull_meV_per_atom": 3, "magnetic_order": "none"}, "run_times": {"this_property": ["Our DFT code, r²SCAN single point with Bader charges (12 atoms, 288 k-points): 19 s on 16 vCPUs (AMD EPYC)."]}}